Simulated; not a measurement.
{"formula": "Sc3SiS2", "space_group": "Immm", "property": "surface energy and work function", "of": {"face": "(1 0 3)", "termination": "Sc3SiS2, with Sc3SiS2 at 2.66 Å beneath it as cut"}, "method": {"name": "r²SCAN on a slab", "program": "dft", "known_error": "In our r²SCAN tests, work functions were 0.2 eV too low on average and up to 0.7 (37 faces of 16 crystals), and five elements' mean surface energies within 21% of measurement; compounds' are untested."}, "notes": ["The surface stress is rough: in our test on one face of a metal, it went from 0.8 to 1.9 N/m with the mesh and the thickness.", "The cut breaks 9.5 Sc–S (2.66 Å) and 4.7 Sc–Si (2.64 Å) bonds per nm², for the two new faces together.", "The slab is bare and stoichiometric. A learned potential (PET-OMat) chose its cut and starting positions, from which r²SCAN relaxed it. A reconstruction may have been missed, and no other thickness was tried."], "values": {"surface_energy_J_per_m2": 0.74, "work_function_eV": 3.42, "tensile_surface_stress_averaged_over_directions_N_per_m": 1.6, "outer_atoms_move_out_from_slab_middle_A": {"Sc": -0.14, "S": 0.03, "Si": 0.21}}, "structure": {"cell": {"a": 3.742, "b": 5.302, "c": 11.309}, "sites": [["Sc", "2a", 0, 0, 0], ["Sc", "4i", 0, 0, 0.335], ["Si", "2d", 0.5, 0, 0.5], ["S", "4j", 0.5, 0, 0.1672]], "relaxed_in": "r²SCAN", "starting_structure": "a calculated one, made by putting other elements into a structure from the Materials Project or the Crystallography Open Database and relaxing it with the learned potential PET-OMat", "slab": {"atoms": 30, "thickness_A": 13.3, "surface_cell": {"a": 5.3, "b": 8.4, "gamma": 108.4}}}, "ground_state": {"method": "r²SCAN", "program": "dft", "energy_above_hull_meV_per_atom": 10, "magnetic_order": "none"}, "run_times": {"this_property": ["The learned potential PET-OMat, first guess at the structure, which DFT may not use (6 atoms): 11 s on 4 vCPUs (AMD EPYC).", "The learned potential PET-OMat, screening and relaxations of candidate slabs, 3 runs (at most 112 atoms): from 22 s (1 face) to 1.9 min (14 faces) on 16 vCPUs (AMD EPYC), summing to 2.8 min.", "r²SCAN relaxation in a fixed cell, 4 runs (cell with vacuum): from 14 s (18 atoms, 70 k-points, 5 steps) to 37 s (36 atoms, 30 k-points, 4 steps) on 16 vCPUs, summing to 1.7 min.", "r²SCAN single point, 2 runs: 49 s (6 atoms, 3,025 k-points) and 2.9 min (30 atoms, 121 k-points, cell with vacuum) on 4 vCPUs.", "r²SCAN single point, 6 runs: from 14 s (18 atoms, 165 k-points, cell with vacuum) to 39 s (36 atoms, 72 k-points, cell with vacuum) on 16 vCPUs (AMD EPYC), summing to 2.4 min.", "Together these used 2.1 vCPU-hours.", "These runs were for 4 cuts of its faces together."]}}